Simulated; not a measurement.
{"formula": "Ca3SiN3F", "space_group": "C2/c", "property": "Seebeck coefficient against doping and temperature", "of": {"carriers": "electrons"}, "method": {"name": "Boltzmann equation at a constant relaxation time, on HSE06's bands with spin–orbit coupling, as our own script fitted them to its levels and r²SCAN's", "program": "The DFT code and BoltzTraP2 26.3.1", "known_error": "In our only tests with gaps over 1 eV in r²SCAN, on three oxides and TiCoSb, whose gaps reach 2.2 eV, it fell short of all 14 measured coefficients, typically by a third. Our checks add no k-points between the lines that a note describes, so a value can occasionally be off by several times what they show, above all where many bands cross near an edge, as in a supercell."}, "notes": ["Each mass is that of one parabolic band with as many electrons and the same conductivity or Seebeck coefficient.", "The values without an axis are for grains of all orientations side by side. In so low a symmetry the axes are the conductivity's principal ones, which are found anew at each doping and temperature.", "While one sign of carrier conducts, the coefficient depends on how the relaxation time changes with energy, and not on its length. The second set of values has scattering in proportion to the density of states, which in doped crystals missed measurements by more, nearly always falling short, and sometimes had the wrong sign.", "The highest power factor is sought among the dopings of 10¹⁷ to 10²¹ per cm³ that give the coefficient the carriers' own sign, and leave the Fermi level within 0.5 eV of the gap.", "Doping only moves the Fermi level in the static crystal's bands, which is crude at 10²¹ per cm³. Phonon drag and polarons are left out, and whether the crystal can be so doped or so heated isn't calculated.", "The remaining notes are on the crystal's structure and ground state.", "The gap in r²SCAN is typically 20 to 30% too narrow, by our tests."], "values": {"net_doping_per_cm3": [1e+18, 1e+19, 1e+20, 1e+21], "seebeck_coefficient_microvolt_per_K": {"300 K": [-400, -209, -66, null], "600 K": [-490, -294, -122, null], "900 K": [-547, -350, -169, -66]}, "seebeck_coefficient_with_scattering_by_density_of_states_microvolt_per_K": {"300 K": [-354, -167, -37, null], "600 K": [-439, -244, -76, null], "900 K": [-488, -291, -110, 29]}, "seebeck_coefficient_by_axis_microvolt_per_K": {"best conducting": {"300 K": [-402, -211, -68, null], "600 K": [-494, -299, -128, null], "900 K": [-556, -360, -181, -89]}, "second": {"300 K": [-398, -209, -64, null], "600 K": [-488, -292, -117, null], "900 K": [-542, -345, -163, null]}, "third": {"300 K": [-400, -207, -64, null], "600 K": [-486, -290, -117, null], "900 K": [-537, -340, -156, -23]}}, "conductivity_over_relaxation_time_1e18_per_ohm_m_s": {"300 K": [0.057, 0.57, 5.2, null], "600 K": [0.054, 0.53, 4.9, null], "900 K": [0.049, 0.49, 4.6, 28]}, "conductivity_over_relaxation_time_by_axis_1e18_per_ohm_m_s": {"best conducting": {"300 K": [0.068, 0.67, 6.4, null], "600 K": [0.065, 0.65, 6.2, null], "900 K": [0.062, 0.62, 5.9, 45]}, "second": {"300 K": [0.052, 0.51, 4.7, null], "600 K": [0.048, 0.48, 4.4, null], "900 K": [0.044, 0.43, 4.0, null]}, "third": {"300 K": [0.052, 0.51, 4.5, null], "600 K": [0.048, 0.47, 4.3, null], "900 K": [0.043, 0.42, 3.8, 16]}}, "fermi_level_above_the_conduction_band_bottom_eV": {"300 K": [-0.05, 0.01, 0.15, null], "600 K": [-0.17, -0.04, 0.13, null], "900 K": [-0.3, -0.12, 0.1, 0.48]}, "conductivity_mass_in_electron_masses": {"300 K": [0.49, 0.5, 0.54, null], "600 K": [0.52, 0.53, 0.57, null], "900 K": [0.57, 0.57, 0.62, 1.0]}, "seebeck_mass_in_electron_masses": {"300 K": [0.48, 0.48, 0.48, null], "600 K": [0.49, 0.49, 0.5, null], "900 K": [0.5, 0.5, 0.52, 0.75]}, "highest_power_factor_over_relaxation_time_1e10_W_per_m_K2_s": {"300 K": 2.8, "600 K": 7.4, "900 K": 13}, "doping_at_that_power_factor_per_cm3": {"300 K": 3e+19, "600 K": 8e+19, "900 K": 2e+20}, "seebeck_coefficient_at_that_power_factor_microvolt_per_K": {"300 K": -137, "600 K": -139, "900 K": -128}, "gap_of_these_bands_eV": 3.64}, "structure": {"cell": {"a": 5.193, "b": 10.361, "c": 16.271, "beta": 91.38}, "sites": [["Ca", "8f", 0.2343, 0.0131, 0.312], ["Ca", "8f", 0.2355, 0.311, 0.8725], ["Ca", "8f", 0.2433, 0.3954, 0.4757], ["Si", "8f", 0.2357, 0.305, 0.3107], ["N", "4e", 0, 0.23, 0.25], ["N", "4e", 0, 0.7963, 0.25], ["N", "8f", 0.1957, 0.4681, 0.3362], ["N", "8f", 0.2374, 0.293, 0.6023], ["F", "8f", 0.2342, 0.1055, 0.9735]], "relaxed_in": "r²SCAN", "starting_structure": "a guess, made by putting other elements into another crystal's structure, and relaxing or resizing it with learned potentials"}, "ground_state": {"method": "r²SCAN", "program": "dft", "energy_above_hull_meV_per_atom": 0, "magnetic_order": "none"}, "notes_on_the_results": {"notes": ["The bands are r²SCAN's, corrected by a fit to HSE06's own levels at 36 k-points. Near the edges the fit misses a point that is left out of it by about 3 meV, on average.", "The bands have a gap of 3.64 eV, against a gap of 2.97 eV in r²SCAN with spin–orbit coupling.", "The sums count the calculated bands' states within 1.2 eV of the band edges, with BoltzTraP2's limit on the Fermi function's argument (fd._FD_XMAX) set to 60. For the second set, our script finds the mean squared velocity at each energy in bins of 0.005 meV, on up to eight randomly shifted k-meshes.", "BoltzTraP2 interpolated the bands from 735 k-points that symmetry leaves distinct, and misses further points near the edges by about 2 meV. The crystal's lattice planes lie up to 16.3 Å apart, so each k-point near a band edge was put on a line of 16 across the zone, at right angles to those planes. As a check, the sums were repeated with lines of half as many, and with a Fourier series that is smoother from one line to the next, each time with other random shifts. That changes the given tables of Seebeck coefficients and conductivities by 4% or less, with a coefficient's size taken as at least 86 μV/K and at most 500. Any that it changes by over 5%, or doesn't give, is null, as is an axis's coefficient wherever its conductivity is. So is any mass or power factor that rests on one, or itself changes by over 10%, or whose best doping isn't settled.", "A Seebeck coefficient is also null where the Fermi level would lie over 0.5 eV beyond the gap, which wasn't calculated."]}, "run_times": {"this_property": ["r²SCAN+SOC single point with band energies, 7 runs (32 atoms, 24 k-points): from 12 s (bands at 6 k-points) to 1.9 min (bands at 47 k-points) on 16 vCPUs, summing to 5.5 min.", "Gaussian-process model of a hybrid's correction to the bands, 3 runs: 2 to 3 s each on 4 vCPUs (AMD EPYC), summing to 7 s.", "HSE06+SOC single point with band energies, 5 runs (32 atoms, 12 k-points, bands at 6 k-points, light settings): 2.7 to 4.5 min each on 32 vCPUs (Intel Xeon), summing to 17 min.", "r²SCAN+SOC single point with band energies, 9 runs (32 atoms, 24 k-points): from 77 s to 5.8 min (both of those: bands at 64 k-points) on 16 vCPUs (Intel Xeon), summing to 31 min.", "BoltzTraP2, band interpolation and Boltzmann transport, 3 runs (32 atoms, 21 bands): from 23 s (371 irreducible k-points) to 55 s (735 irreducible k-points) on 4 vCPUs (AMD EPYC), summing to 2.0 min.", "Together these used 19 vCPU-hours."]}}